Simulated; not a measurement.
{"formula": "Ce3CI5", "space_group": "P-1", "property": "magnetic ground state among collinear orders", "method": {"name": "r²SCAN", "program": "dft", "known_error": "On compounds of Ce, Yb and the actinides in our tests, it told rightly whether a magnet has a net moment or is an antiferromagnet in 29 of 41, and gave moments to 30 of 43 that have no magnetic order. Its competing phases and elements may have used any of our builds. Put on one zero, their energies agreed within 0.13 meV per atom in nine of ten, but about one magnetic run in fifty ended in another state."}, "notes": ["The moments are spins alone, and a site's is that within a sphere whose radius is about 0.4 of its atom's shortest bond.", "A label such as Ce1 counts that element's sites, in the structure's order.", "The values with spin–orbit coupling rest on a further run, with no atom moved and the spins started along c. All the others leave it out. A small change in Ce's spin doesn't show that the coupling matters little.", "r²SCAN leaves the 4f electron of trivalent Ce at the Fermi level, which can make an insulator a metal. A partly filled 4f shell has several states in r²SCAN, and a calculation can end in one that is up to 0.1 eV per atom above the lowest.", "Beside the open 4f shell of trivalent Ce, Eu or Yb, the gap in r²SCAN usually opens at the 4f levels, and was 4 to 8 times too narrow in our tests on five oxides.", "The moment on Ce is the spin alone, without the orbital moment, which opposes the spin and is usually larger."], "caution": "Some of these results are doubtful; see the notes after them.", "structure": {"cell": {"a": 7.989, "b": 9.746, "c": 9.817, "alpha": 107.33, "beta": 96.85, "gamma": 104.69}, "sites": [["Ce", "2i", 0.0311, 0.2334, 0.4219], ["Ce", "2i", 0.1073, 0.5403, 0.2754], ["Ce", "2i", 0.379, 0.6349, 0.6818], ["C", "2i", 0.0881, 0.5302, 0.5413], ["I", "2i", 0.0894, 0.8752, 0.3177], ["I", "2i", 0.1919, 0.2289, 0.1371], ["I", "2i", 0.2582, 0.587, 0.9664], ["I", "2i", 0.3489, 0.9602, 0.777], ["I", "2i", 0.455, 0.3054, 0.5938]], "relaxed_in": "r²SCAN", "starting_structure": "a calculated one from the Materials Project"}, "values": {"magnetic_order": "antiferromagnetic", "kind_of_order_is_decided_in_this_method": false, "net_moment_μB_per_formula_unit": 0.0, "site_moments_μB": {"Ce1": [1.15, -1.15], "Ce2": [1.17, -1.17], "Ce3": [0.98, -0.98]}, "with_spin_orbit": {"sizes_of_spin_moments_μB": {"Ce": {"from": 0.97, "to": 1.16}}}, "without_it_on_the_same_k_points": {"sizes_of_spin_moments_μB": {"Ce": {"from": 0.98, "to": 1.17}}}, "list_of_orders": [{"order": "the ground state's order (spins opposed in all of the Ce1–Ce3 pairs at 3.94 Å, all of the Ce3–Ce3 pairs at 4.79 Å, half of the Ce1–Ce1 pairs at 5.14 Å, all of the Ce2–Ce2 pairs at 5.23 Å, all of the Ce1–Ce2 pairs at 6.68 Å and none of the Ce2–Ce3 pairs at 6.68 Å)", "energy_meV_per_magnetic_atom": -11.7}, {"order": "spins opposed in all of the Ce1–Ce3 pairs at 3.94 Å, all of the Ce3–Ce3 pairs at 4.79 Å, none of the Ce1–Ce1 pairs at 5.14 Å, all of the Ce2–Ce2 pairs at 5.23 Å, half of the Ce1–Ce2 pairs at 6.68 Å and none of the Ce2–Ce3 pairs at 6.68 Å", "energy_meV_per_magnetic_atom": -11.4}, {"order": "spins opposed in all of the Ce1–Ce3 pairs at 3.94 Å, all of the Ce3–Ce3 pairs at 4.79 Å, half of the Ce1–Ce1 pairs at 5.14 Å, none of the Ce2–Ce2 pairs at 5.23 Å, all of the Ce1–Ce2 pairs at 6.68 Å and all of the Ce2–Ce3 pairs at 6.68 Å", "energy_meV_per_magnetic_atom": -11.4}, {"order": "parallel spins", "energy_meV_per_magnetic_atom": 0}]}, "ground_state": {"method": "r²SCAN", "program": "dft", "energy_above_hull_meV_per_atom": 0}, "notes_on_the_results": {"notes": ["By their coarse meshes of k-points, the list's energies can be several meV off.", "The magnetic order is undecided, since the states that were compared may fill their orbitals differently. The values are for the one that ends lowest. Spins are parallel out to 3.64 Å, and opposed in all of the Ce1–Ce3 pairs at 3.94 Å and in all of the Ce2–Ce3 pairs at 3.95 Å. The pairs that I bridges at over 140° are Ce–I–Ce at 6.68 Å (163 to 177°), 2/3 opposed.", "This is the lowest state found from 44 collinear starts. The list's distances and energies, per Ce, are from rougher runs with fewer k-points, on the structure relaxed from parallel spins. With the two compared states relaxed and with the full k-points, this state lies 12.8 meV per Ce below parallel spins. The list leaves out further states, from −11.2 up.", "In our runs on such 4f spins, the parallel order and the best opposed one mostly lie within a few meV, so a difference this large probably comes from another filling of the 4f orbitals. So the order is in doubt.", "The ground state's band edges weren't searched for again with spin–orbit coupling, so its gap with that may be too wide."]}}